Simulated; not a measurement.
{"material": "NiGe on Ga₂AsSb(110)", "family": "semiconductors under one contact", "design": {"semiconductor": "Ga2AsSb", "face": "(110)", "contact": "NiGe"}, "name": "NiGe on Ga₂AsSb(110)", "semiconductor": "Ga2AsSb", "semiconductor_face": "(110)", "contact": "NiGe", "contact_structure": "MnP type", "contact_space_group": "Pnma", "spin": "none, so any magnetic order is left out", "terminating_element": null, "segregated_element": null, "method": "Periodic cells of alternating semiconductor and contact, each with two interfaces and its own orientation of the contact, which takes the strain. The learned potential PET-MAD chose each cell's endings and arrangement. Our DFT code then relaxed all but the semiconductor's middle in r²SCAN (PAW, 480 eV). A barrier joins r²SCAN's Fermi level to the bulk's HSE06 band edges through the electrostatic potential in that middle, with spin–orbit coupling in the valence edge. It and the interface energy are means of the cell's two interfaces. The interface energy is against the bulk semiconductor and the strained contact, whose strain energy is the learned potential's, at the chemical potentials given, which are in the middle of any range that is left free, and against the pure element for any added atoms. That with no reservoir has each cell at the potentials that favour it least, of those that the two crystals allow with the difference between the two mixed elements held as given. A relaxation has settled once its forces are under 0.12 eV/Å and the next step promises under 0.03 eV, or once they are under 0.35 eV/Å and two steps have gained under 0.03 eV.", "check_against_measurements": {"summary": "The calculated electron barriers were compared with 84 published values, for cleanly laid metals and a few silicides on 16 semiconductors, and their difference between two semiconductors under one contact was 0.42 eV off (root mean square), or 0.38 eV without two partly finished cases. Diamond, SiC, GaN and ZnO were then set aside, as their barriers had been 0.6 to 1.2 eV off in separate checks of changing the contact, and on the other eleven it was 0.30 eV off, against 0.58 eV for predicting none, with barriers that were 0.16 eV too low on average, and nearly 0.4 eV on ZnS, ZnTe and CdTe. The difference between two contacts on one III–V crystal was worse than predicting none, and so was that between two nitrides or other such compounds on Si or Ge. On Ge, counting a later comparison, six of the seven contacts that were calculated under 0.35 eV measure 0.49 to 0.60. The ordered alloys, InAs, GaSb, AlSb, AlP, BP, BAs, BeTe, CdSe, the polar faces of CdS, compound contacts on any of these but Si and Ge, hole barriers, interface energies and the effect of changing the face are unchecked.", "properties": {"electron barrier": {"bar": "missed, with an error in a change of 0.42 eV, against a bar of 0.40 and 1.50 for predicting no change, once two partly finished cases are counted", "least_change_taken_as_resolved": "0.45 eV"}}, "failed": {"a barrier's change between two contacts on one III–V crystal": "an error in a change of 0.22 eV, against a bar of 0.40 and 0.17 for predicting no change", "a barrier's change between two nitrides or other such compounds on Si or Ge": "an error in a change of 0.36 eV, against a bar of 0.40 and 0.26 for predicting no change"}}, "notes": ["arsenic's chemical potential is against its layers as r²SCAN relaxed them, which lie much further apart than in grey arsenic", "every interface is clean and at 0 K; the search lets the outer 3 to 4 Å of each crystal mix, which for a reactive metal can take up most or all of the contact, as that may be only 11 Å thick", "the search is short and can miss the lowest arrangement, and the barriers have no image lowering or band bending", "the k-mesh is shifted to leave out the zone's centre, so states at a band's very edge aren't sampled; a negative barrier means that the Fermi level lies in the band, and its size is rough", "VASP supplied the band edges' small steps from the k-mesh to the true extrema, and the spin–orbit shift", "the two mixed elements' chemical potentials differ as the energies of formation of GaAs and GaSb do, or as nearly as the contact allows", "Ga₂AsSb is an ordered crystal, which stands for the alloy with equal parts", "a parent compound's calculated gap is 0.2 to 0.4 eV too narrow, so this crystal's is probably narrower than the real alloy's"], "caution": "Some of these results are doubtful; see the notes after them.", "electron_barrier_eV": 0.14, "hole_barrier_eV": 0.27, "hse06_band_gap_eV": 0.41, "interface_energy_J_per_m2": 0.87, "interface_energy_with_no_reservoir_J_per_m2": 1.05, "values_are": "means over the cells", "cells_without_a_result": 0, "barrier_standard_error_eV": 0.08, "barrier_standard_error_is": "from these cells' scatter", "chemical_potentials_against_the_elements_eV": {"Ga": -0.2, "As": -0.63, "Sb": -0.2, "Ni": -0.26, "Ge": -0.26}, "cells": [{"contact_face": "(100)", "contact_strains_percent": [1.8, -3.2], "area_angstrom2": 98.6, "formula": "As25Ga54Ge60Ni69Sb29", "electron_barrier_eV": -0.07, "hole_barrier_eV": 0.48, "interface_energy_J_per_m2": 0.8, "k_mesh": [4, 2, 1], "largest_force_eV_per_angstrom": 0.118, "relaxation_settled": true, "thickest_mixed_layer_angstrom": 0.0, "contact_atoms": 129, "contact_atoms_over_3.6_angstrom_from_the_semiconductors": 95, "structure_from_the_learned_potential": {"lattice_angstrom": [[0.0, 5.905, 0.0], [-16.703, 0.0, 0.0], [-6.706, 0.945, 44.708]], "species": ["Ni", "Ni", "Ni", "Ni", "Ni", "Ni", "Ni", "Ni", "Ni", "Ni", "Ge", "Ge", "Ge", "Ge", "Ge", "Ge", "Ge", "Ge", "Ge", "Ge", "Ni", "Ni", "Ni", "Ni", "Ni", "Ni", "Ni", "Ni", "Ni", "Ga", "Sb", "Sb", "Sb", "Sb", "Sb", "Ga", "Ga", "Ga", "Ga", "Ga", "As", "As", "As", "As", "Ga", "Ga", "Ga", "Ga", "Ga", "Ga", "Ga", "Sb", "Sb", "Sb", "Sb", "As", "Ga", "As", "Ga", "As", "Ga", "As", "Ga", "Ga", "Sb", "Ga", "Sb", "Ga", "Sb", "Ga", "Sb", "As", "Ga", "As", "Ga", "As", "Ga", "As", "Ga", "Ga", "Sb", "Ga", "Sb", "Ga", "Sb", "Ga", "Sb", "As", "Ga", "As", "Ga", "As", "Ga", "As", "Ga", "Ga", "Sb", "Ga", "Sb", "Ga", "Sb", "Ga", "Sb", "As", "As", "As", "As", "Ga", "Ga", "Ga", "Ga", "Ga", "Ga", "Ga", "Sb", "Ga", "Sb", "Sb", "Sb", "As", "As", "As", "Ga", "Ga", "As", "Ga", "Ga", "Ga", "Ga", "Ga", "Ga", "Ga", "Sb", "Sb", "Sb", "Sb", "As", "Ni", "Ni", "Ni", "Ni", "Ni", "Ni", "Ni", "Ni", "Ni", "Ni", "Ge", "Ge", "Ge", "Ge", "Ge", "Ge", "Ge", "Ge", "Ge", "Ge", "Ni", "Ni", "Ni", "Ni", "Ni", "Ni", "Ni", "Ni", "Ni", "Ni", "Ge", "Ge", "Ge", "Ge", "Ge", "Ge", "Ge", "Ge", "Ge", "Ge", "Ni", "Ni", "Ni", "Ni", "Ni", "Ni", "Ni", "Ni", "Ni", "Ni", "Ge", "Ge", "Ge", "Ge", "Ge", "Ge", "Ge", "Ge", "Ge", "Ge", "Ni", "Ni", "Ni", "Ni", "Ni", "Ni", "Ni", "Ni", "Ni", "Ni", "Ge", "Ge", "Ge", "Ge", "Ge", "Ge", "Ge", "Ge", "Ge", "Ge", "Ni", "Ni", "Ni", "Ni", "Ni", "Ni", "Ni", "Ni", "Ni", "Ni", "Ge", "Ge", "Ge", "Ge", "Ge", "Ge", "Ge", "Ge", "Ge", "Ge"], "cartesian_positions_angstrom": [[-11.256, 2.827, -16.009], [-1.277, 2.83, -16.031], [-14.616, 2.795, -16.042], [-12.951, 0.508, -16.01], [-16.28, 0.509, -16.024], [-4.598, 2.811, -15.871], [-7.933, 2.809, -15.858], [-2.93, 0.515, -15.895], [-9.599, 0.513, -15.873], [-6.264, 0.503, -15.787], [-12.978, 4.106, -15.009], [-16.263, 4.109, -15.022], [-2.889, 4.155, -14.874], [-9.642, 4.15, -14.854], [-6.262, 4.119, -14.743], [-1.214, 1.238, -14.381], [-11.318, 1.233, -14.362], [-14.62, 1.198, -14.386], [-4.539, 1.16, -14.219], [-7.983, 1.157, -14.207], [-12.968, 5.757, -13.42], [-16.273, 5.759, -13.433], [-11.379, 3.481, -13.306], [-1.158, 3.485, -13.321], [-4.48, 3.441, -13.223], [-8.04, 3.438, -13.216], [-2.755, 5.761, -13.172], [-9.77, 5.758, -13.157], [-6.258, 5.78, -13.093], [-14.622, 4.305, -12.461], [-12.915, 1.919, -11.874], [-16.311, 1.929, -11.892], [-6.258, 2.156, -11.859], [-9.766, 2.084, -11.802], [-2.759, 2.086, -11.811], [-8.046, 5.208, -11.583], [-4.468, 5.21, -11.586], [-0.952, 5.206, -11.591], [-11.577, 5.205, -11.582], [-14.61, 3.08, -9.717], [-12.39, 4.412, -9.366], [-0.127, 4.416, -9.374], [-8.277, 4.47, -9.239], [-4.236, 4.471, -9.242], [-10.301, 3.057, -9.322], [-2.214, 3.054, -9.329], [-6.256, 3.066, -9.328], [-12.535, 5.818, -7.314], [0.01, 5.816, -7.316], [-8.332, 5.842, -7.218], [-4.19, 5.841, -7.22], [-14.615, 1.53, -7.461], [-10.427, 1.45, -7.297], [-2.096, 1.451, -7.299], [-6.261, 1.478, -7.292], [-12.527, 4.429, -5.22], [-14.615, 3.055, -5.22], [-8.351, 4.429, -5.22], [-10.439, 3.055, -5.22], [-4.176, 4.429, -5.22], [-6.264, 3.055, -5.22], [-16.703, 4.429, -5.22], [-2.088, 3.055, -5.22], [-12.527, 5.803, -3.132], [-14.615, 1.476, -3.132], [-8.351, 5.803, -3.132], [-10.439, 1.476, -3.132], [-4.176, 5.803, -3.132], [-6.264, 1.476, -3.132], [-16.703, 5.803, -3.132], [-2.088, 1.476, -3.132], [-12.527, 4.429, -1.044], [-14.615, 3.055, -1.044], [-8.351, 4.429, -1.044], [-10.439, 3.055, -1.044], [-4.176, 4.429, -1.044], [-6.264, 3.055, -1.044], [-16.703, 4.429, -1.044], [-2.088, 3.055, -1.044], [-12.527, 5.803, 1.044], [-14.615, 1.476, 1.044], [-8.351, 5.803, 1.044], [-10.439, 1.476, 1.044], [-4.176, 5.803, 1.044], [-6.264, 1.476, 1.044], [-16.703, 5.803, 1.044], [-2.088, 1.476, 1.044], [-12.527, 4.429, 3.132], [-14.615, 3.055, 3.132], [-8.351, 4.429, 3.132], [-10.439, 3.055, 3.132], [-4.176, 4.429, 3.132], [-6.264, 3.055, 3.132], [-16.703, 4.429, 3.132], [-2.088, 3.055, 3.132], [-12.527, 5.803, 5.22], [-14.615, 1.476, 5.22], [-8.351, 5.803, 5.22], [-10.439, 1.476, 5.22], [-4.176, 5.803, 5.22], [-6.264, 1.476, 5.22], [-16.703, 5.803, 5.22], [-2.088, 1.476, 5.22], [-0.002, 4.389, 7.25], [-12.524, 4.387, 7.253], [-4.21, 4.439, 7.333], [-8.324, 4.436, 7.334], [-14.614, 3.05, 7.282], [-2.119, 3.072, 7.295], [-10.41, 3.061, 7.304], [-6.268, 2.987, 7.409], [-16.686, 5.793, 9.255], [-12.553, 5.78, 9.266], [-4.167, 5.858, 9.395], [-14.616, 1.428, 9.33], [-8.365, 5.833, 9.412], [-2.047, 1.443, 9.348], [-10.484, 1.426, 9.36], [-6.27, 1.535, 9.672], [-16.608, 4.426, 11.308], [-12.628, 4.409, 11.322], [-3.938, 4.421, 11.395], [-14.625, 2.988, 11.38], [-1.915, 3.018, 11.386], [-8.593, 4.389, 11.419], [-10.621, 2.991, 11.409], [-6.257, 3.267, 11.852], [-9.357, 5.08, 13.674], [-3.205, 5.064, 13.676], [-16.436, 5.053, 13.688], [-12.823, 5.058, 13.694], [-6.304, 4.895, 13.863], [-1.462, 2.167, 13.941], [-11.072, 2.14, 13.958], [-14.656, 2.18, 13.943], [-4.778, 2.112, 14.057], [-7.884, 2.221, 14.256], [-14.637, 4.447, 15.206], [-11.084, 4.413, 15.268], [-1.458, 4.411, 15.272], [-12.899, 0.868, 15.275], [-16.396, 0.855, 15.288], [-9.43, 0.797, 15.391], [-3.018, 0.758, 15.411], [-6.429, 0.768, 15.472], [-4.615, 4.362, 15.488], [-7.984, 4.372, 15.502], [-12.912, 3.148, 16.262], [-16.356, 3.145, 16.287], [-6.306, 3.034, 16.483], [-2.982, 3.012, 16.444], [-9.588, 3.012, 16.46], [-14.636, 6.079, 16.855], [-11.26, 6.039, 16.926], [-1.295, 6.022, 16.967], [-4.663, 6.028, 17.067], [-7.962, 5.993, 17.159], [-14.628, 3.782, 17.876], [-11.315, 3.758, 17.965], [-1.273, 3.753, 17.973], [-12.953, 1.488, 17.925], [-16.306, 1.483, 17.941], [-4.629, 3.739, 18.091], [-7.96, 3.736, 18.119], [-2.948, 1.419, 18.098], [-9.661, 1.427, 18.117], [-6.29, 1.436, 18.169], [-6.285, 5.068, 19.173], [-9.674, 5.068, 19.11], [-12.985, 5.122, 18.969], [-16.285, 5.106, 18.982], [-2.929, 5.069, 19.096], [-4.598, 2.114, 19.752], [-7.991, 2.108, 19.761], [-11.359, 2.147, 19.66], [-14.632, 2.167, 19.57], [-1.234, 2.133, 19.654], [-4.585, 4.39, 20.737], [-8.0, 4.393, 20.738], [-11.377, 4.416, 20.674], [-14.625, 4.428, 20.626], [-1.214, 4.41, 20.668], [-6.295, 0.807, 20.808], [-9.706, 0.803, 20.76], [-13.022, 0.793, 20.678], [-16.25, 0.797, 20.676], [-2.89, 0.798, 20.754], [-6.301, 3.086, 21.796], [-9.705, 3.078, 21.759], [-13.012, 3.053, 21.714], [-16.257, 3.06, 21.708], [-2.883, 3.078, 21.762], [-4.586, 6.04, 22.38], [-8.016, 6.037, 22.38], [-11.37, 6.018, 22.361], [-14.632, 6.003, 22.347], [-1.203, 6.024, 22.348], [-4.59, 3.76, 23.365], [-8.025, 3.756, 23.375], [-11.371, 3.743, 23.384], [-14.626, 3.74, 23.383], [-1.192, 3.748, 23.366], [-6.31, 1.431, 23.429], [-9.71, 1.453, 23.428], [-13.006, 1.471, 23.421], [-16.251, 1.469, 23.413], [-2.877, 1.443, 23.415], [-6.312, 5.057, 24.413], [-9.704, 5.083, 24.44], [-12.994, 5.111, 24.451], [-16.255, 5.101, 24.445], [-2.891, 5.066, 24.412], [-4.601, 2.103, 24.999], [-8.016, 2.117, 25.028], [-11.356, 2.147, 25.079], [-14.619, 2.156, 25.092], [-1.214, 2.131, 25.044], [-4.604, 4.379, 25.993], [-8.014, 4.397, 26.028], [-11.362, 4.42, 26.109], [-14.6, 4.423, 26.122], [-1.216, 4.403, 26.047], [-6.314, 0.8, 26.053], [-9.695, 0.797, 26.115], [-12.986, 0.79, 26.162], [-16.258, 0.794, 26.134], [-2.903, 0.796, 26.062], [-6.309, 3.077, 27.033], [-9.685, 3.072, 27.124], [-12.977, 3.052, 27.216], [-16.262, 3.068, 27.148], [-2.919, 3.073, 27.046], [-4.615, 6.018, 27.635], [-7.986, 6.033, 27.688], [-11.326, 6.018, 27.806], [-14.622, 6.016, 27.823], [-1.252, 6.029, 27.716]]}, "structure_relaxed_in_r2scan": {"lattice_angstrom": [[0.0, 5.905, 0.0], [-16.703, 0.0, 0.0], [-6.702, 0.957, 44.733]], "species": ["Ni", "Ni", "Ni", "Ni", "Ni", "Ni", "Ni", "Ni", "Ni", "Ni", "Ge", "Ge", "Ge", "Ge", "Ge", "Ge", "Ge", "Ge", "Ge", "Ge", "Ni", "Ni", "Ni", "Ni", "Ni", "Ni", "Ni", "Ni", "Ni", "Ga", "Sb", "Sb", "Sb", "Sb", "Sb", "Ga", "Ga", "Ga", "Ga", "Ga", "As", "As", "As", "As", "Ga", "Ga", "Ga", "Ga", "Ga", "Ga", "Ga", "Sb", "Sb", "Sb", "Sb", "As", "Ga", "As", "Ga", "As", "Ga", "As", "Ga", "Ga", "Sb", "Ga", "Sb", "Ga", "Sb", "Ga", "Sb", "As", "Ga", "As", "Ga", "As", "Ga", "As", "Ga", "Ga", "Sb", "Ga", "Sb", "Ga", "Sb", "Ga", "Sb", "As", "Ga", "As", "Ga", "As", "Ga", "As", "Ga", "Ga", "Sb", "Ga", "Sb", "Ga", "Sb", "Ga", "Sb", "As", "As", "As", "As", "Ga", "Ga", "Ga", "Ga", "Ga", "Ga", "Ga", "Sb", "Ga", "Sb", "Sb", "Sb", "As", "As", "As", "Ga", "Ga", "As", "Ga", "Ga", "Ga", "Ga", "Ga", "Ga", "Ga", "Sb", "Sb", "Sb", "Sb", "As", "Ni", "Ni", "Ni", "Ni", "Ni", "Ni", "Ni", "Ni", "Ni", "Ni", "Ge", "Ge", "Ge", "Ge", "Ge", "Ge", "Ge", "Ge", "Ge", "Ge", "Ni", "Ni", "Ni", "Ni", "Ni", "Ni", "Ni", "Ni", "Ni", "Ni", "Ge", "Ge", "Ge", "Ge", "Ge", "Ge", "Ge", "Ge", "Ge", "Ge", "Ni", "Ni", "Ni", "Ni", "Ni", "Ni", "Ni", "Ni", "Ni", "Ni", "Ge", "Ge", "Ge", "Ge", "Ge", "Ge", "Ge", "Ge", "Ge", "Ge", "Ni", "Ni", "Ni", "Ni", "Ni", "Ni", "Ni", "Ni", "Ni", "Ni", "Ge", "Ge", "Ge", "Ge", "Ge", "Ge", "Ge", "Ge", "Ge", "Ge", "Ni", "Ni", "Ni", "Ni", "Ni", "Ni", "Ni", "Ni", "Ni", "Ni", "Ge", "Ge", "Ge", "Ge", "Ge", "Ge", "Ge", "Ge", "Ge", "Ge"], "cartesian_positions_angstrom": [[-11.29, 2.802, -15.98], [-1.252, 2.802, -16.01], [-14.63, 2.779, -16.067], [-12.974, 0.504, -16.01], [-16.274, 0.51, -16.034], [-4.591, 2.804, -15.856], [-7.929, 2.806, -15.843], [-2.909, 0.506, -15.877], [-9.623, 0.499, -15.846], [-6.258, 0.491, -15.768], [-13.015, 4.088, -14.994], [-16.245, 4.098, -15.016], [-2.863, 4.135, -14.868], [-9.667, 4.124, -14.845], [-6.255, 4.12, -14.75], [-1.182, 1.207, -14.353], [-11.361, 1.197, -14.332], [-14.63, 1.221, -14.379], [-4.528, 1.148, -14.201], [-7.986, 1.146, -14.192], [-13.045, 5.73, -13.41], [-16.218, 5.728, -13.422], [-11.398, 3.477, -13.282], [-1.148, 3.485, -13.293], [-4.476, 3.432, -13.226], [-8.035, 3.429, -13.224], [-2.751, 5.744, -13.16], [-9.769, 5.744, -13.155], [-6.254, 5.779, -13.09], [-14.631, 4.47, -12.125], [-12.865, 1.904, -11.856], [-16.357, 1.919, -11.888], [-6.255, 2.157, -11.882], [-9.76, 2.06, -11.808], [-2.762, 2.06, -11.808], [-8.049, 5.204, -11.598], [-4.464, 5.203, -11.596], [-0.923, 5.232, -11.583], [-11.61, 5.23, -11.586], [-14.606, 3.255, -9.772], [-12.276, 4.405, -9.35], [-0.245, 4.402, -9.352], [-8.244, 4.467, -9.25], [-4.272, 4.467, -9.248], [-10.239, 3.03, -9.314], [-2.281, 3.027, -9.314], [-6.258, 3.038, -9.334], [-12.533, 5.837, -7.323], [0.008, 5.833, -7.324], [-8.328, 5.832, -7.216], [-4.195, 5.833, -7.214], [-14.615, 1.573, -7.517], [-10.411, 1.445, -7.282], [-2.111, 1.444, -7.281], [-6.261, 1.47, -7.282], [-12.527, 4.429, -5.22], [-14.615, 3.055, -5.22], [-8.351, 4.429, -5.22], [-10.439, 3.055, -5.22], [-4.176, 4.429, -5.22], [-6.264, 3.055, -5.22], [-16.703, 4.429, -5.22], [-2.088, 3.055, -5.22], [-12.527, 5.803, -3.132], [-14.615, 1.476, -3.132], [-8.351, 5.803, -3.132], [-10.439, 1.476, -3.132], [-4.176, 5.803, -3.132], [-6.264, 1.476, -3.132], [-16.703, 5.803, -3.132], [-2.088, 1.476, -3.132], [-12.527, 4.429, -1.044], [-14.615, 3.055, -1.044], [-8.351, 4.429, -1.044], [-10.439, 3.055, -1.044], [-4.176, 4.429, -1.044], [-6.264, 3.055, -1.044], [-16.703, 4.429, -1.044], [-2.088, 3.055, -1.044], [-12.527, 5.803, 1.044], [-14.615, 1.476, 1.044], [-8.351, 5.803, 1.044], [-10.439, 1.476, 1.044], [-4.176, 5.803, 1.044], [-6.264, 1.476, 1.044], [-16.703, 5.803, 1.044], [-2.088, 1.476, 1.044], [-12.527, 4.429, 3.132], [-14.615, 3.055, 3.132], [-8.351, 4.429, 3.132], [-10.439, 3.055, 3.132], [-4.176, 4.429, 3.132], [-6.264, 3.055, 3.132], [-16.703, 4.429, 3.132], [-2.088, 3.055, 3.132], [-12.527, 5.803, 5.22], [-14.615, 1.476, 5.22], [-8.351, 5.803, 5.22], [-10.439, 1.476, 5.22], [-4.176, 5.803, 5.22], [-6.264, 1.476, 5.22], [-16.703, 5.803, 5.22], [-2.088, 1.476, 5.22], [-0.006, 4.388, 7.239], [-12.533, 4.386, 7.239], [-4.216, 4.45, 7.335], [-8.328, 4.445, 7.333], [-14.621, 3.051, 7.285], [-2.125, 3.078, 7.303], [-10.417, 3.072, 7.307], [-6.272, 2.99, 7.424], [-16.692, 5.787, 9.25], [-12.561, 5.775, 9.256], [-4.171, 5.86, 9.419], [-14.623, 1.426, 9.325], [-8.374, 5.849, 9.414], [-2.051, 1.441, 9.339], [-10.498, 1.428, 9.341], [-6.28, 1.55, 9.696], [-16.604, 4.425, 11.305], [-12.661, 4.412, 11.312], [-3.912, 4.404, 11.387], [-14.638, 2.975, 11.39], [-1.901, 3.011, 11.383], [-8.686, 4.389, 11.384], [-10.678, 2.979, 11.394], [-6.344, 3.288, 11.864], [-9.326, 5.103, 13.653], [-3.219, 5.072, 13.663], [-16.45, 5.064, 13.683], [-12.805, 5.067, 13.687], [-6.294, 4.932, 13.802], [-1.479, 2.155, 13.945], [-11.042, 2.132, 13.95], [-14.636, 2.158, 13.952], [-4.762, 2.132, 13.991], [-7.852, 2.223, 14.19], [-14.633, 4.442, 15.19], [-11.065, 4.414, 15.246], [-1.464, 4.414, 15.255], [-12.868, 0.881, 15.262], [-16.397, 0.872, 15.274], [-9.4, 0.809, 15.384], [-3.054, 0.768, 15.408], [-6.394, 0.785, 15.436], [-4.637, 4.39, 15.47], [-7.953, 4.382, 15.47], [-12.896, 3.156, 16.227], [-16.361, 3.15, 16.249], [-6.295, 3.045, 16.459], [-3.006, 3.024, 16.418], [-9.559, 3.03, 16.438], [-14.63, 6.083, 16.833], [-11.233, 6.041, 16.914], [-1.311, 6.027, 16.953], [-4.672, 6.026, 17.086], [-7.926, 5.99, 17.149], [-14.626, 3.784, 17.845], [-11.309, 3.758, 17.936], [-1.27, 3.75, 17.945], [-12.949, 1.49, 17.892], [-16.304, 1.485, 17.905], [-4.631, 3.732, 18.088], [-7.943, 3.728, 18.107], [-2.954, 1.431, 18.08], [-9.633, 1.434, 18.085], [-6.289, 1.46, 18.16], [-6.28, 5.059, 19.184], [-9.672, 5.056, 19.098], [-12.982, 5.114, 18.949], [-16.286, 5.098, 18.962], [-2.914, 5.057, 19.092], [-4.586, 2.11, 19.758], [-7.994, 2.103, 19.763], [-11.354, 2.144, 19.628], [-14.629, 2.156, 19.539], [-1.221, 2.132, 19.632], [-4.565, 4.393, 20.755], [-8.019, 4.396, 20.751], [-11.391, 4.422, 20.685], [-14.625, 4.425, 20.624], [-1.188, 4.415, 20.691], [-6.291, 0.812, 20.812], [-9.729, 0.797, 20.754], [-13.019, 0.785, 20.674], [-16.239, 0.785, 20.675], [-2.86, 0.794, 20.756], [-6.298, 3.102, 21.799], [-9.721, 3.082, 21.758], [-13.015, 3.042, 21.697], [-16.244, 3.052, 21.702], [-2.866, 3.082, 21.764], [-4.578, 6.052, 22.383], [-8.022, 6.051, 22.38], [-11.383, 6.026, 22.368], [-14.623, 5.994, 22.345], [-1.184, 6.033, 22.362], [-4.581, 3.76, 23.38], [-8.036, 3.761, 23.379], [-11.404, 3.745, 23.39], [-14.608, 3.734, 23.391], [-1.166, 3.748, 23.373], [-6.311, 1.429, 23.426], [-9.728, 1.455, 23.432], [-13.026, 1.473, 23.435], [-16.215, 1.467, 23.424], [-2.863, 1.44, 23.419], [-6.313, 5.043, 24.417], [-9.715, 5.077, 24.434], [-13.0, 5.113, 24.479], [-16.239, 5.094, 24.459], [-2.879, 5.054, 24.418], [-4.595, 2.089, 25.01], [-8.025, 2.118, 25.034], [-11.358, 2.154, 25.099], [-14.618, 2.167, 25.132], [-1.196, 2.133, 25.057], [-4.599, 4.384, 25.999], [-8.035, 4.405, 26.033], [-11.356, 4.431, 26.128], [-14.608, 4.433, 26.158], [-1.197, 4.412, 26.062], [-6.33, 0.796, 26.045], [-9.703, 0.791, 26.111], [-12.982, 0.798, 26.179], [-16.254, 0.788, 26.147], [-2.876, 0.791, 26.058], [-6.315, 3.085, 27.031], [-9.676, 3.073, 27.157], [-12.969, 3.065, 27.256], [-16.271, 3.072, 27.195], [-2.914, 3.08, 27.058], [-4.615, 6.037, 27.636], [-7.979, 6.035, 27.712], [-11.311, 6.035, 27.837], [-14.625, 6.037, 27.863], [-1.262, 6.031, 27.753]]}}, {"contact_face": "(110)", "contact_strains_percent": [1.8, -1.1], "area_angstrom2": 74.0, "formula": "As18Ga36Ge30Ni36Sb16", "electron_barrier_eV": 0.22, "hole_barrier_eV": 0.19, "interface_energy_J_per_m2": 0.86, "rough_electron_barriers_at_the_semiconductors_upper_and_lower_faces_from_the_field_in_its_middle_eV": [0.17, 0.28], "k_mesh": [4, 2, 1], "largest_force_eV_per_angstrom": 0.096, "relaxation_settled": true, "thickest_mixed_layer_angstrom": 1.1, "contact_atoms": 66, "contact_atoms_over_3.6_angstrom_from_the_semiconductors": 30, "structure_from_the_learned_potential": {"lattice_angstrom": [[0.0, 5.905, 0.0], [-12.527, 0.0, 0.0], [5.751, 0.686, 35.098]], "species": ["Ni", "Ni", "Ni", "Ni", "Ge", "Ge", "Ge", "Ge", "Ni", "Ni", "Ni", "Ni", "Ge", "Ge", "Ge", "Ge", "Ni", "Ni", "Ni", "Ni", "Ga", "Ga", "Ga", "Sb", "Ga", "Ga", "As", "Ga", "As", "As", "Ga", "Ga", "Ga", "Sb", "Sb", "Sb", "As", "Ga", "As", "Ga", "As", "Ga", "Ga", "Sb", "Ga", "Sb", "Ga", "Sb", "As", "Ga", "As", "Ga", "As", "Ga", "Ga", "Sb", "Ga", "Sb", "Ga", "Sb", "As", "Ga", "As", "Ga", "As", "Ga", "Ga", "Sb", "Ga", "Sb", "Ga", "Sb", "As", "As", "As", "Ga", "Ga", "Ga", "Ga", "Ga", "Ga", "Sb", "Sb", "Sb", "As", "As", "As", "Ga", "Ni", "Ni", "Ni", "Ni", "Ge", "Ge", "Ga", "Ga", "Ni", "Ni", "Ni", "Ni", "Ge", "Ge", "Ge", "Ge", "Ni", "Ni", "Ni", "Ni", "Ge", "Ge", "Ge", "Ge", "Ni", "Ni", "Ni", "Ni", "Ge", "Ge", "Ge", "Ge", "Ni", "Ni", "Ni", "Ni", "Ge", "Ge", "Ge", "Ge", "Ni", "Ni", "Ni", "Ni", "Ge", "Ge", "Ge", "Ge"], "cartesian_positions_angstrom": [[-7.111, 4.802, -14.789], [-0.881, 4.777, -14.626], [-4.056, 1.819, -14.619], [-10.292, 1.821, -14.48], [-11.17, 5.418, -13.947], [-4.924, 5.392, -13.964], [-8.506, 0.416, -13.8], [-2.252, 0.509, -13.739], [-6.282, 1.284, -13.406], [-9.349, 4.102, -13.183], [-3.104, 4.149, -13.153], [0.012, 1.214, -13.126], [-7.09, 3.584, -12.682], [-0.844, 3.513, -12.558], [-4.449, 2.408, -12.278], [-10.747, 2.458, -12.112], [-8.502, 1.855, -12.03], [-2.21, 1.831, -11.751], [-11.529, 4.707, -11.677], [-5.275, 4.498, -11.493], [-3.316, 5.784, -11.186], [-9.413, 5.704, -11.198], [-0.542, 0.43, -10.949], [-6.509, 0.751, -10.944], [-10.4, 2.979, -9.61], [-2.027, 2.876, -9.627], [-0.02, 4.437, -9.355], [-6.282, 3.164, -9.614], [-8.424, 4.43, -9.261], [-4.037, 4.367, -9.262], [-12.522, 5.815, -7.265], [-8.358, 5.843, -7.252], [-4.179, 5.863, -7.263], [-10.461, 1.499, -7.381], [-2.065, 1.498, -7.34], [-6.265, 1.556, -7.378], [-8.351, 4.429, -5.22], [-10.439, 3.055, -5.22], [-4.176, 4.429, -5.22], [-6.264, 3.055, -5.22], [-12.527, 4.429, -5.22], [-2.088, 3.055, -5.22], [-8.351, 5.803, -3.132], [-10.439, 1.476, -3.132], [-4.176, 5.803, -3.132], [-6.264, 1.476, -3.132], [-12.527, 5.803, -3.132], [-2.088, 1.476, -3.132], [-8.351, 4.429, -1.044], [-10.439, 3.055, -1.044], [-4.176, 4.429, -1.044], [-6.264, 3.055, -1.044], [-12.527, 4.429, -1.044], [-2.088, 3.055, -1.044], [-8.351, 5.803, 1.044], [-10.439, 1.476, 1.044], [-4.176, 5.803, 1.044], [-6.264, 1.476, 1.044], [-12.527, 5.803, 1.044], [-2.088, 1.476, 1.044], [-8.351, 4.429, 3.132], [-10.439, 3.055, 3.132], [-4.176, 4.429, 3.132], [-6.264, 3.055, 3.132], [-12.527, 4.429, 3.132], [-2.088, 3.055, 3.132], [-8.351, 5.803, 5.22], [-10.439, 1.476, 5.22], [-4.176, 5.803, 5.22], [-6.264, 1.476, 5.22], [-12.527, 5.803, 5.22], [-2.088, 1.476, 5.22], [-8.338, 4.354, 7.194], [-4.165, 4.396, 7.25], [-0.013, 4.483, 7.346], [-10.473, 3.074, 7.315], [-2.061, 3.068, 7.355], [-6.252, 2.993, 7.338], [-4.018, 5.9, 9.195], [-8.432, 5.738, 9.183], [-0.051, 5.854, 9.475], [-10.413, 1.509, 9.446], [-6.264, 1.379, 9.445], [-2.092, 1.8, 9.748], [-3.068, 4.493, 11.073], [-8.55, 4.131, 11.061], [-12.419, 3.233, 11.224], [-6.068, 3.257, 11.389], [-0.777, 5.307, 11.704], [-10.213, 2.555, 11.743], [-3.827, 2.48, 11.892], [-6.865, 5.492, 12.08], [-11.092, 0.225, 12.311], [-4.642, 0.263, 12.426], [-8.332, 1.361, 12.667], [-2.017, 1.202, 12.771], [-9.223, 4.93, 13.141], [-12.331, 1.954, 13.238], [-2.858, 4.822, 13.386], [-6.061, 1.859, 13.403], [-0.61, 4.178, 13.807], [-6.941, 4.134, 13.942], [-10.453, 3.169, 14.09], [-4.247, 3.151, 14.184], [-5.108, 5.448, 14.716], [-11.312, 5.462, 14.675], [-1.992, 2.56, 14.792], [-8.261, 2.5, 14.86], [-2.847, 0.271, 15.317], [-9.078, 0.231, 15.249], [-0.162, 1.226, 15.518], [-6.456, 1.195, 15.669], [-1.016, 4.844, 16.104], [-7.274, 4.845, 16.223], [-10.453, 1.913, 16.163], [-4.211, 1.901, 16.24], [-11.282, 4.187, 16.68], [-5.029, 4.183, 16.768], [-2.406, 3.228, 17.064], [-8.67, 3.204, 17.096], [-3.224, 5.502, 17.63], [-9.487, 5.476, 17.572], [-0.139, 2.534, 17.524], [-6.414, 2.528, 17.668], [-0.94, 0.276, 18.062], [-7.242, 0.254, 18.204], [-10.863, 1.24, 18.455], [-4.612, 1.234, 18.563], [-11.66, 4.896, 18.974], [-5.44, 4.853, 19.086], [-8.625, 1.901, 19.088], [-2.325, 1.884, 19.045], [-9.465, 4.18, 19.626], [-3.2, 4.14, 19.609], [-0.521, 3.259, 19.795], [-6.809, 3.194, 19.982]]}, "structure_relaxed_in_r2scan": {"lattice_angstrom": [[0.0, 5.905, 0.0], [-12.527, 0.0, 0.0], [5.747, 0.677, 35.105]], "species": ["Ni", "Ni", "Ni", "Ni", "Ge", "Ge", "Ge", "Ge", "Ni", "Ni", "Ni", "Ni", "Ge", "Ge", "Ge", "Ge", "Ni", "Ni", "Ni", "Ni", "Ga", "Ga", "Ga", "Sb", "Ga", "Ga", "As", "Ga", "As", "As", "Ga", "Ga", "Ga", "Sb", "Sb", "Sb", "As", "Ga", "As", "Ga", "As", "Ga", "Ga", "Sb", "Ga", "Sb", "Ga", "Sb", "As", "Ga", "As", "Ga", "As", "Ga", "Ga", "Sb", "Ga", "Sb", "Ga", "Sb", "As", "Ga", "As", "Ga", "As", "Ga", "Ga", "Sb", "Ga", "Sb", "Ga", "Sb", "As", "As", "As", "Ga", "Ga", "Ga", "Ga", "Ga", "Ga", "Sb", "Sb", "Sb", "As", "As", "As", "Ga", "Ni", "Ni", "Ni", "Ni", "Ge", "Ge", "Ga", "Ga", "Ni", "Ni", "Ni", "Ni", "Ge", "Ge", "Ge", "Ge", "Ni", "Ni", "Ni", "Ni", "Ge", "Ge", "Ge", "Ge", "Ni", "Ni", "Ni", "Ni", "Ge", "Ge", "Ge", "Ge", "Ni", "Ni", "Ni", "Ni", "Ge", "Ge", "Ge", "Ge", "Ni", "Ni", "Ni", "Ni", "Ge", "Ge", "Ge", "Ge"], "cartesian_positions_angstrom": [[-7.095, 4.79, -14.804], [-0.882, 4.784, -14.639], [-4.03, 1.813, -14.633], [-10.27, 1.817, -14.436], [-11.163, 5.406, -13.922], [-4.907, 5.38, -13.982], [-8.506, 0.367, -13.825], [-2.232, 0.514, -13.713], [-6.268, 1.264, -13.48], [-9.351, 4.077, -13.158], [-3.088, 4.155, -13.144], [0.029, 1.233, -13.137], [-7.062, 3.559, -12.689], [-0.83, 3.506, -12.564], [-4.452, 2.384, -12.28], [-10.72, 2.415, -12.011], [-8.49, 1.818, -12.117], [-2.198, 1.826, -11.755], [-11.53, 4.688, -11.659], [-5.275, 4.445, -11.464], [-3.311, 5.772, -11.205], [-9.372, 5.658, -11.214], [-0.416, 0.552, -10.925], [-6.489, 0.739, -11.029], [-10.533, 3.027, -9.525], [-2.026, 2.833, -9.631], [-0.073, 4.464, -9.366], [-6.332, 3.164, -9.636], [-8.494, 4.381, -9.223], [-4.025, 4.351, -9.268], [-12.536, 5.82, -7.25], [-8.349, 5.84, -7.255], [-4.189, 5.854, -7.272], [-10.47, 1.483, -7.367], [-2.079, 1.5, -7.33], [-6.265, 1.57, -7.392], [-8.351, 4.429, -5.22], [-10.439, 3.055, -5.22], [-4.176, 4.429, -5.22], [-6.264, 3.055, -5.22], [-12.527, 4.429, -5.22], [-2.088, 3.055, -5.22], [-8.351, 5.803, -3.132], [-10.439, 1.476, -3.132], [-4.176, 5.803, -3.132], [-6.264, 1.476, -3.132], [-12.527, 5.803, -3.132], [-2.088, 1.476, -3.132], [-8.351, 4.429, -1.044], [-10.439, 3.055, -1.044], [-4.176, 4.429, -1.044], [-6.264, 3.055, -1.044], [-12.527, 4.429, -1.044], [-2.088, 3.055, -1.044], [-8.351, 5.803, 1.044], [-10.439, 1.476, 1.044], [-4.176, 5.803, 1.044], [-6.264, 1.476, 1.044], [-12.527, 5.803, 1.044], [-2.088, 1.476, 1.044], [-8.351, 4.429, 3.132], [-10.439, 3.055, 3.132], [-4.176, 4.429, 3.132], [-6.264, 3.055, 3.132], [-12.527, 4.429, 3.132], [-2.088, 3.055, 3.132], [-8.351, 5.803, 5.22], [-10.439, 1.476, 5.22], [-4.176, 5.803, 5.22], [-6.264, 1.476, 5.22], [-12.527, 5.803, 5.22], [-2.088, 1.476, 5.22], [-8.358, 4.368, 7.195], [-4.189, 4.413, 7.242], [-0.037, 4.503, 7.349], [-10.497, 3.088, 7.313], [-2.086, 3.087, 7.358], [-6.269, 3.018, 7.313], [-4.068, 5.935, 9.178], [-8.453, 5.741, 9.204], [-0.081, 5.855, 9.5], [-10.448, 1.517, 9.427], [-6.305, 1.412, 9.401], [-2.169, 1.814, 9.729], [-3.155, 4.495, 11.052], [-8.552, 4.12, 11.074], [-12.42, 3.186, 11.245], [-6.015, 3.213, 11.376], [-0.765, 5.261, 11.699], [-10.194, 2.546, 11.719], [-3.773, 2.445, 11.876], [-6.886, 5.442, 12.084], [-11.092, 0.219, 12.317], [-4.65, 0.245, 12.418], [-8.333, 1.343, 12.689], [-1.958, 1.173, 12.772], [-9.23, 4.932, 13.149], [-12.285, 1.965, 13.254], [-2.841, 4.817, 13.371], [-6.048, 1.844, 13.404], [-0.585, 4.178, 13.808], [-6.939, 4.112, 13.952], [-10.422, 3.158, 14.1], [-4.223, 3.132, 14.182], [-5.099, 5.427, 14.73], [-11.286, 5.464, 14.681], [-1.965, 2.551, 14.788], [-8.237, 2.464, 14.871], [-2.826, 0.262, 15.298], [-9.051, 0.205, 15.255], [-0.152, 1.215, 15.522], [-6.445, 1.179, 15.692], [-1.012, 4.825, 16.102], [-7.261, 4.827, 16.227], [-10.423, 1.886, 16.161], [-4.187, 1.885, 16.245], [-11.248, 4.168, 16.667], [-5.018, 4.168, 16.782], [-2.394, 3.21, 17.066], [-8.649, 3.174, 17.114], [-3.223, 5.494, 17.624], [-9.462, 5.456, 17.588], [-0.117, 2.526, 17.525], [-6.391, 2.518, 17.684], [-0.924, 0.262, 18.055], [-7.214, 0.241, 18.211], [-10.85, 1.225, 18.458], [-4.6, 1.231, 18.595], [-11.646, 4.878, 18.955], [-5.432, 4.838, 19.107], [-8.613, 1.873, 19.105], [-2.31, 1.867, 19.039], [-9.448, 4.167, 19.634], [-3.193, 4.122, 19.624], [-0.515, 3.264, 19.785], [-6.793, 3.182, 19.997]]}}, {"contact_face": "(001)", "contact_strains_percent": [4.8, -3.7], "area_angstrom2": 74.0, "formula": "As18Ga41Ge41Ni49Sb21", "electron_barrier_eV": 0.28, "hole_barrier_eV": 0.13, "interface_energy_J_per_m2": 0.77, "k_mesh": [4, 4, 1], "largest_force_eV_per_angstrom": 0.066, "relaxation_settled": true, "thickest_mixed_layer_angstrom": 0.9, "contact_atoms": 90, "contact_atoms_over_3.6_angstrom_from_the_semiconductors": 57, "structure_from_the_learned_potential": {"lattice_angstrom": [[4.176, 5.905, 0.0], [-8.351, 5.905, 0.0], [0.934, 0.532, 43.358]], "species": ["Ni", "Ni", "Ni", "Ni", "Ge", "Ge", "Ge", "Ge", "Ge", "Ge", "Ge", "Ge", "Ni", "Ni", "Ni", "Ni", "Ni", "Ni", "Ni", "Ni", "Ga", "Ga", "Sb", "Sb", "Ga", "Ga", "Ga", "Sb", "As", "As", "As", "Ga", "Ga", "Ga", "Ga", "Ga", "Ga", "Sb", "Sb", "Sb", "As", "Ga", "As", "Ga", "As", "Ga", "Ga", "Sb", "Ga", "Sb", "Ga", "Sb", "As", "Ga", "As", "Ga", "As", "Ga", "Ga", "Sb", "Ga", "Sb", "Ga", "Sb", "As", "Ga", "As", "Ga", "As", "Ga", "Ga", "Sb", "Ga", "Sb", "Ga", "Sb", "As", "As", "As", "Ga", "Ga", "Ga", "Ga", "Ga", "Ga", "Sb", "Sb", "Sb", "Ga", "As", "Ga", "As", "As", "Ga", "Sb", "Ga", "Sb", "Ni", "Sb", "Ga", "Ga", "Ge", "Ni", "Ni", "Ni", "Ni", "Ni", "Ni", "Ni", "Ni", "Ge", "Ge", "Ge", "Ge", "Ge", "Ge", "Ge", "Ge", "Ni", "Ni", "Ni", "Ni", "Ni", "Ni", "Ni", "Ni", "Ge", "Ge", "Ge", "Ge", "Ge", "Ge", "Ge", "Ge", "Ni", "Ni", "Ni", "Ni", "Ni", "Ni", "Ni", "Ni", "Ge", "Ge", "Ge", "Ge", "Ge", "Ge", "Ge", "Ge", "Ni", "Ni", "Ni", "Ni", "Ni", "Ni", "Ni", "Ni", "Ge", "Ge", "Ge", "Ge", "Ge", "Ge", "Ge", "Ge", "Ni", "Ni", "Ni", "Ni"], "cartesian_positions_angstrom": [[-1.24, 6.998, -16.25], [-3.326, 3.988, -16.187], [-5.367, 9.925, -16.135], [-7.452, 6.934, -16.093], [0.736, 3.356, -15.509], [2.793, 6.353, -15.5], [-1.33, 9.256, -15.39], [-3.356, 6.27, -15.328], [-0.068, 6.156, -14.474], [-6.094, 5.979, -14.399], [-4.145, 9.038, -14.342], [-2.133, 3.234, -14.291], [-4.212, 11.438, -13.728], [-6.446, 8.236, -13.711], [-0.091, 8.45, -13.471], [-2.132, 5.513, -13.344], [-0.092, 4.056, -13.386], [1.848, 6.808, -13.342], [-2.198, 9.847, -13.232], [-4.213, 6.953, -13.194], [2.189, 4.515, -12.921], [-4.199, 4.689, -12.222], [-0.228, 1.83, -12.24], [-2.126, 7.714, -11.861], [-0.177, 5.639, -11.594], [-3.257, 11.085, -11.495], [1.111, 7.929, -11.402], [-5.772, 7.357, -11.3], [-4.212, 4.489, -9.479], [-0.037, 4.444, -9.377], [-4.094, 10.349, -9.291], [-2.159, 3.092, -9.393], [-2.036, 8.904, -9.371], [-6.223, 9.088, -9.357], [-4.21, 5.787, -7.341], [0.008, 5.787, -7.294], [-4.15, 11.77, -7.264], [2.081, 7.386, -7.329], [-2.091, 7.326, -7.302], [-6.248, 7.429, -7.313], [-4.176, 4.429, -5.22], [-2.088, 8.96, -5.22], [-4.176, 10.334, -5.22], [2.088, 3.055, -5.22], [0.0, 4.429, -5.22], [-2.088, 3.055, -5.22], [-4.176, 5.803, -3.132], [-2.088, 7.381, -3.132], [-4.176, 11.708, -3.132], [-6.264, 7.381, -3.132], [0.0, 5.803, -3.132], [2.088, 7.381, -3.132], [-4.176, 4.429, -1.044], [-2.088, 8.96, -1.044], [-4.176, 10.334, -1.044], [2.088, 3.055, -1.044], [0.0, 4.429, -1.044], [-2.088, 3.055, -1.044], [-4.176, 5.803, 1.044], [-2.088, 7.381, 1.044], [-4.176, 11.708, 1.044], [-6.264, 7.381, 1.044], [0.0, 5.803, 1.044], [2.088, 7.381, 1.044], [-4.176, 4.429, 3.132], [-2.088, 8.96, 3.132], [-4.176, 10.334, 3.132], [2.088, 3.055, 3.132], [0.0, 4.429, 3.132], [-2.088, 3.055, 3.132], [-4.176, 5.803, 5.22], [-2.088, 7.381, 5.22], [-4.176, 11.708, 5.22], [-6.264, 7.381, 5.22], [0.0, 5.803, 5.22], [2.088, 7.381, 5.22], [-4.176, 10.268, 7.247], [-4.158, 4.435, 7.302], [-0.023, 4.456, 7.306], [-6.298, 8.956, 7.298], [-2.078, 3.057, 7.304], [-2.067, 8.917, 7.387], [-4.188, 11.599, 9.312], [-4.096, 5.894, 9.332], [-0.106, 5.906, 9.349], [-6.304, 7.293, 9.326], [2.108, 7.298, 9.342], [-2.087, 7.576, 9.679], [1.968, 3.133, 11.234], [-4.133, 4.331, 11.299], [-1.998, 3.09, 11.284], [-4.248, 10.188, 11.36], [-0.02, 4.56, 11.402], [-2.245, 8.861, 12.322], [-3.013, 6.035, 13.078], [3.409, 5.529, 13.335], [1.031, 1.819, 13.332], [-4.691, 3.968, 13.654], [-2.456, 2.367, 13.814], [-0.226, 5.244, 13.942], [-6.567, 5.328, 14.532], [-4.652, 8.318, 14.587], [-2.387, 8.906, 14.994], [1.812, 6.04, 14.985], [-0.289, 3.048, 15.067], [-4.389, 6.059, 15.179], [-2.314, 4.606, 15.187], [-0.272, 7.482, 15.278], [-4.481, 10.454, 15.555], [-6.54, 7.516, 15.748], [-4.514, 3.835, 16.115], [1.579, 3.999, 16.165], [-2.394, 6.854, 16.209], [-0.495, 0.972, 16.236], [-1.189, 3.717, 17.163], [0.926, 6.639, 17.167], [-3.153, 9.517, 17.244], [-5.199, 6.568, 17.36], [-5.445, 8.949, 17.876], [-7.507, 5.969, 17.906], [-3.346, 3.003, 17.979], [-1.232, 5.966, 18.023], [-1.285, 1.571, 18.434], [-5.416, 4.453, 18.428], [0.802, 4.522, 18.428], [-3.294, 7.447, 18.481], [0.981, 2.183, 19.072], [-3.165, 5.095, 19.139], [3.07, 5.13, 19.078], [-1.06, 8.058, 19.162], [-2.53, 2.44, 20.223], [-6.71, 5.392, 20.155], [-0.426, 5.388, 20.239], [-4.636, 8.369, 20.152], [-0.272, 3.057, 20.858], [-4.456, 6.03, 20.85], [1.824, 6.014, 20.866], [-2.378, 8.97, 20.857], [-6.54, 7.494, 21.331], [-2.363, 4.54, 21.403], [-4.454, 10.449, 21.347], [-0.272, 7.492, 21.417], [-0.425, 0.958, 22.039], [-4.638, 3.934, 22.024], [1.652, 3.91, 22.044], [-2.549, 6.883, 22.032], [-1.069, 3.626, 23.124], [-5.279, 6.606, 23.101], [1.02, 6.575, 23.132], [-3.19, 9.55, 23.113], [-3.347, 3.017, 23.749], [-7.512, 5.972, 23.81], [-1.256, 5.974, 23.753], [-5.433, 8.919, 23.81], [-1.241, 1.535, 24.293], [-5.431, 4.512, 24.272], [0.838, 4.488, 24.309], [-3.358, 7.445, 24.29], [1.005, 2.156, 25.012], [-3.18, 5.114, 24.932], [3.097, 5.107, 24.972], [-1.126, 8.095, 24.92], [-2.528, 2.446, 26.009], [-6.658, 5.378, 26.072], [-0.479, 5.399, 26.018], [-4.602, 8.334, 26.071], [-0.293, 3.087, 26.747], [-4.395, 6.013, 26.728], [1.785, 6.009, 26.679], [-2.363, 8.949, 26.768]]}, "structure_relaxed_in_r2scan": {"lattice_angstrom": [[4.176, 5.905, 0.0], [-8.351, 5.905, 0.0], [0.928, 0.562, 43.303]], "species": ["Ni", "Ni", "Ni", "Ni", "Ge", "Ge", "Ge", "Ge", "Ge", "Ge", "Ge", "Ge", "Ni", "Ni", "Ni", "Ni", "Ni", "Ni", "Ni", "Ni", "Ga", "Ga", "Sb", "Sb", "Ga", "Ga", "Ga", "Sb", "As", "As", "As", "Ga", "Ga", "Ga", "Ga", "Ga", "Ga", "Sb", "Sb", "Sb", "As", "Ga", "As", "Ga", "As", "Ga", "Ga", "Sb", "Ga", "Sb", "Ga", "Sb", "As", "Ga", "As", "Ga", "As", "Ga", "Ga", "Sb", "Ga", "Sb", "Ga", "Sb", "As", "Ga", "As", "Ga", "As", "Ga", "Ga", "Sb", "Ga", "Sb", "Ga", "Sb", "As", "As", "As", "Ga", "Ga", "Ga", "Ga", "Ga", "Ga", "Sb", "Sb", "Sb", "Ga", "As", "Ga", "As", "As", "Ga", "Sb", "Ga", "Sb", "Ni", "Sb", "Ga", "Ga", "Ge", "Ni", "Ni", "Ni", "Ni", "Ni", "Ni", "Ni", "Ni", "Ge", "Ge", "Ge", "Ge", "Ge", "Ge", "Ge", "Ge", "Ni", "Ni", "Ni", "Ni", "Ni", "Ni", "Ni", "Ni", "Ge", "Ge", "Ge", "Ge", "Ge", "Ge", "Ge", "Ge", "Ni", "Ni", "Ni", "Ni", "Ni", "Ni", "Ni", "Ni", "Ge", "Ge", "Ge", "Ge", "Ge", "Ge", "Ge", "Ge", "Ni", "Ni", "Ni", "Ni", "Ni", "Ni", "Ni", "Ni", "Ge", "Ge", "Ge", "Ge", "Ge", "Ge", "Ge", "Ge", "Ni", "Ni", "Ni", "Ni"], "cartesian_positions_angstrom": [[-1.236, 6.97, -16.255], [-3.324, 3.964, -16.164], [-5.355, 9.901, -16.084], [-7.443, 6.922, -16.051], [0.695, 3.368, -15.506], [2.766, 6.359, -15.494], [-1.336, 9.23, -15.404], [-3.34, 6.253, -15.331], [-0.063, 6.151, -14.484], [-6.041, 5.956, -14.421], [-4.088, 9.004, -14.35], [-2.122, 3.25, -14.281], [-4.183, 11.443, -13.761], [-6.44, 8.215, -13.753], [-0.07, 8.468, -13.462], [-2.122, 5.521, -13.283], [-0.101, 4.066, -13.386], [1.859, 6.824, -13.36], [-2.164, 9.84, -13.226], [-4.199, 6.928, -13.19], [2.21, 4.501, -12.992], [-4.169, 4.677, -12.206], [-0.238, 1.847, -12.254], [-2.125, 7.721, -11.867], [-0.148, 5.606, -11.581], [-3.242, 11.072, -11.513], [1.141, 7.86, -11.388], [-5.767, 7.363, -11.324], [-4.237, 4.512, -9.453], [-0.062, 4.434, -9.354], [-4.103, 10.36, -9.304], [-2.206, 3.095, -9.4], [-2.047, 8.905, -9.354], [-6.241, 9.097, -9.372], [-4.233, 5.795, -7.324], [0.013, 5.789, -7.281], [-4.155, 11.767, -7.265], [2.08, 7.389, -7.33], [-2.099, 7.318, -7.292], [-6.263, 7.446, -7.325], [-4.176, 4.429, -5.22], [-2.088, 8.96, -5.22], [-4.176, 10.334, -5.22], [2.088, 3.055, -5.22], [0.0, 4.429, -5.22], [-2.088, 3.055, -5.22], [-4.176, 5.803, -3.132], [-2.088, 7.381, -3.132], [-4.176, 11.708, -3.132], [-6.264, 7.381, -3.132], [0.0, 5.803, -3.132], [2.088, 7.381, -3.132], [-4.176, 4.429, -1.044], [-2.088, 8.96, -1.044], [-4.176, 10.334, -1.044], [2.088, 3.055, -1.044], [0.0, 4.429, -1.044], [-2.088, 3.055, -1.044], [-4.176, 5.803, 1.044], [-2.088, 7.381, 1.044], [-4.176, 11.708, 1.044], [-6.264, 7.381, 1.044], [0.0, 5.803, 1.044], [2.088, 7.381, 1.044], [-4.176, 4.429, 3.132], [-2.088, 8.96, 3.132], [-4.176, 10.334, 3.132], [2.088, 3.055, 3.132], [0.0, 4.429, 3.132], [-2.088, 3.055, 3.132], [-4.176, 5.803, 5.22], [-2.088, 7.381, 5.22], [-4.176, 11.708, 5.22], [-6.264, 7.381, 5.22], [0.0, 5.803, 5.22], [2.088, 7.381, 5.22], [-4.181, 10.27, 7.247], [-4.16, 4.447, 7.305], [-0.022, 4.462, 7.311], [-6.304, 8.957, 7.3], [-2.084, 3.063, 7.304], [-2.067, 8.931, 7.389], [-4.191, 11.599, 9.302], [-4.091, 5.901, 9.343], [-0.106, 5.906, 9.349], [-6.303, 7.293, 9.325], [2.11, 7.296, 9.336], [-2.083, 7.592, 9.685], [1.972, 3.118, 11.239], [-4.14, 4.306, 11.27], [-2.012, 3.07, 11.301], [-4.252, 10.197, 11.361], [-0.027, 4.546, 11.405], [-2.236, 8.863, 12.311], [-3.039, 6.012, 13.078], [3.406, 5.494, 13.362], [1.016, 1.826, 13.366], [-4.693, 3.992, 13.66], [-2.479, 2.369, 13.855], [-0.173, 5.194, 13.946], [-6.607, 5.35, 14.582], [-4.615, 8.293, 14.621], [-2.36, 8.916, 14.983], [1.834, 6.036, 15.002], [-0.303, 3.026, 15.09], [-4.412, 6.017, 15.187], [-2.266, 4.634, 15.179], [-0.284, 7.394, 15.306], [-4.487, 10.428, 15.594], [-6.532, 7.539, 15.78], [-4.476, 3.79, 16.094], [1.558, 4.016, 16.19], [-2.448, 6.876, 16.214], [-0.514, 0.983, 16.271], [-1.183, 3.697, 17.189], [0.958, 6.629, 17.194], [-3.101, 9.49, 17.24], [-5.173, 6.543, 17.356], [-5.439, 8.954, 17.853], [-7.51, 5.965, 17.888], [-3.351, 3.004, 17.981], [-1.234, 5.981, 17.981], [-1.288, 1.571, 18.51], [-5.434, 4.465, 18.499], [0.784, 4.517, 18.485], [-3.309, 7.46, 18.534], [1.017, 2.164, 19.068], [-3.129, 5.079, 19.135], [3.089, 5.11, 19.076], [-1.033, 8.035, 19.16], [-2.575, 2.47, 20.237], [-6.759, 5.424, 20.166], [-0.471, 5.427, 20.233], [-4.676, 8.4, 20.162], [-0.268, 3.06, 20.799], [-4.457, 6.022, 20.795], [1.824, 6.013, 20.818], [-2.382, 8.967, 20.801], [-6.537, 7.493, 21.379], [-2.357, 4.542, 21.443], [-4.455, 10.448, 21.402], [-0.275, 7.488, 21.463], [-0.468, 0.995, 22.016], [-4.681, 3.966, 21.995], [1.611, 3.94, 22.021], [-2.599, 6.91, 22.012], [-1.032, 3.598, 23.105], [-5.242, 6.578, 23.089], [1.058, 6.547, 23.114], [-3.152, 9.521, 23.098], [-3.356, 3.027, 23.654], [-7.517, 5.98, 23.723], [-1.266, 5.974, 23.672], [-5.437, 8.926, 23.727], [-1.244, 1.538, 24.304], [-5.446, 4.508, 24.292], [0.833, 4.491, 24.322], [-3.368, 7.443, 24.309], [1.05, 2.13, 24.964], [-3.147, 5.084, 24.883], [3.142, 5.081, 24.928], [-1.087, 8.066, 24.856], [-2.563, 2.481, 25.956], [-6.691, 5.41, 26.044], [-0.514, 5.419, 25.977], [-4.626, 8.364, 26.046], [-0.285, 3.077, 26.628], [-4.398, 6.013, 26.624], [1.792, 6.014, 26.566], [-2.35, 8.951, 26.658]]}}, {"contact_face": "(010)", "contact_strains_percent": [4.9, 1.8], "area_angstrom2": 98.6, "formula": "As24Ga52Ge46Ni48Sb28", "electron_barrier_eV": 0.13, "hole_barrier_eV": 0.28, "interface_energy_J_per_m2": 1.05, "k_mesh": [4, 2, 1], "largest_force_eV_per_angstrom": 0.031, "relaxation_settled": true, "thickest_mixed_layer_angstrom": 0.0, "contact_atoms": 94, "contact_atoms_over_3.6_angstrom_from_the_semiconductors": 70, "structure_from_the_learned_potential": {"lattice_angstrom": [[0.0, 5.905, 0.0], [-16.703, 0.0, 0.0], [-1.125, -2.974, 40.533]], "species": ["Ge", "Ge", "Ge", "Ge", "Ge", "Ge", "Ni", "Ni", "Ni", "Ni", "Ni", "Ni", "Ni", "Ni", "Ni", "Ge", "Ni", "Ge", "Ge", "Ni", "Ni", "Ge", "Ge", "Ge", "Ni", "Ni", "Ni", "Ni", "Ni", "Ge", "Ge", "Ge", "Ge", "Ge", "Ni", "Ga", "Sb", "Ga", "Sb", "Sb", "Ga", "Sb", "Ga", "As", "As", "Ga", "Ga", "As", "As", "Ga", "Ga", "Ga", "Ga", "Ga", "Ga", "Sb", "Sb", "Sb", "Sb", "As", "Ga", "As", "Ga", "As", "Ga", "As", "Ga", "Ga", "Sb", "Ga", "Sb", "Ga", "Sb", "Ga", "Sb", "As", "Ga", "As", "Ga", "As", "Ga", "As", "Ga", "Ga", "Sb", "Ga", "Sb", "Ga", "Sb", "Ga", "Sb", "As", "Ga", "As", "Ga", "As", "Ga", "As", "Ga", "Ga", "Sb", "Ga", "Sb", "Ga", "Sb", "Ga", "Sb", "As", "As", "As", "As", "Ga", "Ga", "Ga", "Ga", "Ga", "Ga", "Ga", "Ga", "Sb", "Sb", "Sb", "Sb", "As", "As", "Ga", "Ga", "As", "As", "Ga", "Ga", "Ga", "Sb", "Ga", "Sb", "Ga", "Sb", "Ga", "Sb", "Ni", "Ge", "Ge", "Ge", "Ge", "Ge", "Ni", "Ni", "Ni", "Ni", "Ni", "Ge", "Ge", "Ge", "Ni", "Ni", "Ge", "Ni", "Ge", "Ge", "Ni", "Ni", "Ni", "Ni", "Ni", "Ni", "Ni", "Ni", "Ni", "Ge", "Ge", "Ge", "Ge", "Ge", "Ge", "Ge", "Ge", "Ge", "Ge", "Ge", "Ge", "Ni", "Ni", "Ni", "Ni", "Ni", "Ni", "Ni", "Ni", "Ni", "Ni", "Ni", "Ni", "Ge", "Ge", "Ge", "Ge", "Ge", "Ge"], "cartesian_positions_angstrom": [[-13.04, 4.117, -16.85], [-1.923, 4.11, -16.84], [-7.471, 4.099, -16.756], [-15.76, 6.209, -16.815], [-4.723, 6.162, -16.77], [-10.238, 6.175, -16.748], [-11.949, 1.868, -16.836], [-3.659, 2.55, -16.79], [-0.835, 1.872, -16.82], [-9.228, 2.519, -16.69], [-14.748, 2.554, -16.722], [-6.449, 1.86, -16.616], [-11.959, 5.464, -15.3], [-0.791, 5.539, -15.322], [-9.147, 4.74, -15.234], [-2.56, 1.123, -15.22], [-3.514, 4.802, -15.157], [-13.557, 1.171, -15.164], [-16.492, 3.331, -15.185], [-6.401, 5.48, -15.096], [-14.676, 4.868, -15.123], [-5.285, 3.318, -15.094], [-8.227, 1.036, -15.031], [-11.017, 3.275, -15.066], [-14.753, 2.606, -13.829], [-9.293, 2.601, -13.752], [-6.488, 1.944, -13.742], [-0.886, 1.879, -13.763], [-3.548, 2.533, -13.691], [-4.726, 6.224, -13.581], [-15.817, 0.348, -13.579], [-13.034, 4.217, -13.48], [-1.821, 4.128, -13.513], [-7.619, 4.145, -13.425], [-12.152, 1.98, -13.371], [-0.59, 5.463, -11.746], [-10.218, 1.418, -11.758], [-12.382, 5.68, -11.598], [-14.24, 1.653, -11.644], [-2.285, 1.663, -11.578], [-8.198, 5.545, -11.394], [-6.398, 1.545, -11.312], [-4.292, 5.886, -11.166], [-0.006, 4.513, -9.468], [-12.447, 4.455, -9.423], [-10.427, 2.946, -9.522], [-14.588, 3.162, -9.472], [-8.409, 4.391, -9.26], [-4.166, 4.402, -9.261], [-2.035, 3.098, -9.393], [-6.304, 3.137, -9.272], [-16.683, 5.82, -7.32], [-12.514, 5.802, -7.312], [-8.393, 5.823, -7.257], [-4.163, 5.832, -7.253], [-14.602, 1.513, -7.38], [-10.46, 1.493, -7.334], [-2.068, 1.486, -7.324], [-6.274, 1.452, -7.279], [-12.527, 4.429, -5.22], [-14.615, 3.055, -5.22], [-8.351, 4.429, -5.22], [-10.439, 3.055, -5.22], [-4.176, 4.429, -5.22], [-6.264, 3.055, -5.22], [-16.703, 4.429, -5.22], [-2.088, 3.055, -5.22], [-12.527, 5.803, -3.132], [-14.615, 1.476, -3.132], [-8.351, 5.803, -3.132], [-10.439, 1.476, -3.132], [-4.176, 5.803, -3.132], [-6.264, 1.476, -3.132], [-16.703, 5.803, -3.132], [-2.088, 1.476, -3.132], [-12.527, 4.429, -1.044], [-14.615, 3.055, -1.044], [-8.351, 4.429, -1.044], [-10.439, 3.055, -1.044], [-4.176, 4.429, -1.044], [-6.264, 3.055, -1.044], [-16.703, 4.429, -1.044], [-2.088, 3.055, -1.044], [-12.527, 5.803, 1.044], [-14.615, 1.476, 1.044], [-8.351, 5.803, 1.044], [-10.439, 1.476, 1.044], [-4.176, 5.803, 1.044], [-6.264, 1.476, 1.044], [-16.703, 5.803, 1.044], [-2.088, 1.476, 1.044], [-12.527, 4.429, 3.132], [-14.615, 3.055, 3.132], [-8.351, 4.429, 3.132], [-10.439, 3.055, 3.132], [-4.176, 4.429, 3.132], [-6.264, 3.055, 3.132], [-16.703, 4.429, 3.132], [-2.088, 3.055, 3.132], [-12.527, 5.803, 5.22], [-14.615, 1.476, 5.22], [-8.351, 5.803, 5.22], [-10.439, 1.476, 5.22], [-4.176, 5.803, 5.22], [-6.264, 1.476, 5.22], [-16.703, 5.803, 5.22], [-2.088, 1.476, 5.22], [-8.34, 4.409, 7.269], [-12.54, 4.409, 7.272], [-4.161, 4.428, 7.314], [-0.019, 4.436, 7.332], [-10.437, 3.054, 7.292], [-14.643, 3.052, 7.312], [-6.242, 3.049, 7.317], [-2.09, 3.03, 7.339], [-12.542, 5.816, 9.307], [-8.313, 5.802, 9.313], [-4.193, 5.789, 9.41], [-0.022, 5.82, 9.429], [-10.43, 1.44, 9.348], [-14.634, 1.477, 9.412], [-6.247, 1.476, 9.422], [-2.109, 1.499, 9.493], [-12.532, 4.398, 11.329], [-8.294, 4.376, 11.328], [-10.399, 3.121, 11.342], [-14.658, 3.094, 11.476], [-4.261, 4.438, 11.52], [-16.693, 4.502, 11.567], [-2.116, 3.159, 11.571], [-6.282, 2.929, 11.606], [-12.406, 5.88, 13.234], [-10.297, 1.529, 13.384], [-8.506, 5.523, 13.463], [-14.414, 1.648, 13.655], [-4.328, 5.665, 13.69], [-2.469, 1.636, 13.73], [-16.108, 5.454, 13.838], [-6.494, 1.401, 13.839], [-4.554, 1.963, 15.451], [-9.086, 4.126, 15.496], [-3.671, 4.199, 15.566], [-14.878, 4.113, 15.594], [-0.888, 0.332, 15.664], [-11.979, 0.298, 15.653], [-13.153, 2.515, 15.771], [-15.817, 1.862, 15.836], [-10.22, 1.927, 15.814], [-7.413, 2.582, 15.832], [-1.953, 2.587, 15.915], [-5.692, 3.258, 17.146], [-8.486, 1.019, 17.11], [-11.42, 3.296, 17.174], [-2.026, 4.85, 17.206], [-10.308, 5.457, 17.17], [-0.209, 3.312, 17.264], [-13.187, 4.786, 17.236], [-3.153, 1.153, 17.246], [-14.148, 1.105, 17.298], [-7.562, 4.724, 17.309], [-15.916, 5.521, 17.406], [-4.749, 5.446, 17.386], [-10.254, 1.839, 18.696], [-1.957, 2.538, 18.801], [-7.481, 2.501, 18.769], [-15.868, 1.853, 18.898], [-13.046, 2.531, 18.869], [-4.76, 1.849, 18.914], [-6.474, 0.252, 18.827], [-11.98, 0.238, 18.848], [-0.946, 0.289, 18.895], [-9.238, 4.081, 18.835], [-14.782, 4.09, 18.917], [-3.671, 4.095, 18.93], [-8.608, 1.201, 20.438], [-14.122, 1.147, 20.484], [-3.034, 1.187, 20.51], [-11.317, 3.165, 20.462], [-0.271, 3.224, 20.484], [-5.883, 3.207, 20.492], [-7.575, 4.798, 20.459], [-13.042, 4.78, 20.507], [-1.983, 4.799, 20.537], [-10.285, 5.476, 20.465], [-15.892, 5.508, 20.448], [-4.783, 5.495, 20.501], [-10.258, 1.843, 22.154], [-15.847, 1.845, 22.071], [-4.788, 1.826, 22.101], [-13.052, 2.542, 22.108], [-1.94, 2.557, 22.161], [-7.548, 2.524, 22.151], [-11.952, 0.254, 22.12], [-0.857, 0.27, 22.128], [-6.515, 0.212, 22.151], [-9.228, 4.152, 22.177], [-14.8, 4.138, 22.1], [-3.71, 4.1, 22.125]]}, "structure_relaxed_in_r2scan": {"lattice_angstrom": [[0.0, 5.905, 0.0], [-16.703, 0.0, 0.0], [-1.145, -2.97, 40.545]], "species": ["Ge", "Ge", "Ge", "Ge", "Ge", "Ge", "Ni", "Ni", "Ni", "Ni", "Ni", "Ni", "Ni", "Ni", "Ni", "Ge", "Ni", "Ge", "Ge", "Ni", "Ni", "Ge", "Ge", "Ge", "Ni", "Ni", "Ni", "Ni", "Ni", "Ge", "Ge", "Ge", "Ge", "Ge", "Ni", "Ga", "Sb", "Ga", "Sb", "Sb", "Ga", "Sb", "Ga", "As", "As", "Ga", "Ga", "As", "As", "Ga", "Ga", "Ga", "Ga", "Ga", "Ga", "Sb", "Sb", "Sb", "Sb", "As", "Ga", "As", "Ga", "As", "Ga", "As", "Ga", "Ga", "Sb", "Ga", "Sb", "Ga", "Sb", "Ga", "Sb", "As", "Ga", "As", "Ga", "As", "Ga", "As", "Ga", "Ga", "Sb", "Ga", "Sb", "Ga", "Sb", "Ga", "Sb", "As", "Ga", "As", "Ga", "As", "Ga", "As", "Ga", "Ga", "Sb", "Ga", "Sb", "Ga", "Sb", "Ga", "Sb", "As", "As", "As", "As", "Ga", "Ga", "Ga", "Ga", "Ga", "Ga", "Ga", "Ga", "Sb", "Sb", "Sb", "Sb", "As", "As", "Ga", "Ga", "As", "As", "Ga", "Ga", "Ga", "Sb", "Ga", "Sb", "Ga", "Sb", "Ga", "Sb", "Ni", "Ge", "Ge", "Ge", "Ge", "Ge", "Ni", "Ni", "Ni", "Ni", "Ni", "Ge", "Ge", "Ge", "Ni", "Ni", "Ge", "Ni", "Ge", "Ge", "Ni", "Ni", "Ni", "Ni", "Ni", "Ni", "Ni", "Ni", "Ni", "Ge", "Ge", "Ge", "Ge", "Ge", "Ge", "Ge", "Ge", "Ge", "Ge", "Ge", "Ge", "Ni", "Ni", "Ni", "Ni", "Ni", "Ni", "Ni", "Ni", "Ni", "Ni", "Ni", "Ni", "Ge", "Ge", "Ge", "Ge", "Ge", "Ge"], "cartesian_positions_angstrom": [[-13.037, 4.123, -16.842], [-1.905, 4.12, -16.844], [-7.457, 4.105, -16.746], [-15.773, 6.204, -16.825], [-4.717, 6.161, -16.766], [-10.221, 6.184, -16.711], [-11.931, 1.885, -16.8], [-3.649, 2.542, -16.798], [-0.853, 1.879, -16.85], [-9.209, 2.506, -16.694], [-14.76, 2.557, -16.756], [-6.437, 1.874, -16.615], [-11.988, 5.484, -15.312], [-0.786, 5.537, -15.307], [-9.119, 4.744, -15.222], [-2.544, 1.126, -15.21], [-3.489, 4.811, -15.169], [-13.578, 1.193, -15.166], [-16.498, 3.32, -15.181], [-6.392, 5.482, -15.114], [-14.708, 4.864, -15.127], [-5.266, 3.332, -15.074], [-8.202, 1.049, -15.009], [-11.019, 3.329, -15.051], [-14.752, 2.602, -13.796], [-9.305, 2.601, -13.748], [-6.442, 1.932, -13.748], [-0.888, 1.908, -13.736], [-3.518, 2.526, -13.686], [-4.717, 6.194, -13.574], [-15.841, 0.358, -13.598], [-13.068, 4.244, -13.491], [-1.818, 4.139, -13.506], [-7.572, 4.12, -13.453], [-12.171, 2.023, -13.382], [-0.586, 5.436, -11.716], [-10.243, 1.386, -11.762], [-12.402, 5.656, -11.583], [-14.244, 1.623, -11.616], [-2.259, 1.647, -11.562], [-8.212, 5.534, -11.418], [-6.414, 1.54, -11.309], [-4.3, 5.886, -11.162], [-0.005, 4.515, -9.428], [-12.448, 4.426, -9.415], [-10.424, 2.925, -9.533], [-14.604, 3.159, -9.457], [-8.431, 4.395, -9.258], [-4.17, 4.388, -9.259], [-2.035, 3.098, -9.388], [-6.326, 3.137, -9.279], [-16.687, 5.83, -7.3], [-12.518, 5.793, -7.311], [-8.403, 5.825, -7.256], [-4.172, 5.824, -7.259], [-14.6, 1.508, -7.373], [-10.469, 1.489, -7.332], [-2.079, 1.48, -7.325], [-6.28, 1.45, -7.288], [-12.527, 4.429, -5.22], [-14.615, 3.055, -5.22], [-8.351, 4.429, -5.22], [-10.439, 3.055, -5.22], [-4.176, 4.429, -5.22], [-6.264, 3.055, -5.22], [-16.703, 4.429, -5.22], [-2.088, 3.055, -5.22], [-12.527, 5.803, -3.132], [-14.615, 1.476, -3.132], [-8.351, 5.803, -3.132], [-10.439, 1.476, -3.132], [-4.176, 5.803, -3.132], [-6.264, 1.476, -3.132], [-16.703, 5.803, -3.132], [-2.088, 1.476, -3.132], [-12.527, 4.429, -1.044], [-14.615, 3.055, -1.044], [-8.351, 4.429, -1.044], [-10.439, 3.055, -1.044], [-4.176, 4.429, -1.044], [-6.264, 3.055, -1.044], [-16.703, 4.429, -1.044], [-2.088, 3.055, -1.044], [-12.527, 5.803, 1.044], [-14.615, 1.476, 1.044], [-8.351, 5.803, 1.044], [-10.439, 1.476, 1.044], [-4.176, 5.803, 1.044], [-6.264, 1.476, 1.044], [-16.703, 5.803, 1.044], [-2.088, 1.476, 1.044], [-12.527, 4.429, 3.132], [-14.615, 3.055, 3.132], [-8.351, 4.429, 3.132], [-10.439, 3.055, 3.132], [-4.176, 4.429, 3.132], [-6.264, 3.055, 3.132], [-16.703, 4.429, 3.132], [-2.088, 3.055, 3.132], [-12.527, 5.803, 5.22], [-14.615, 1.476, 5.22], [-8.351, 5.803, 5.22], [-10.439, 1.476, 5.22], [-4.176, 5.803, 5.22], [-6.264, 1.476, 5.22], [-16.703, 5.803, 5.22], [-2.088, 1.476, 5.22], [-8.339, 4.411, 7.27], [-12.536, 4.411, 7.27], [-4.16, 4.432, 7.308], [-0.019, 4.433, 7.319], [-10.435, 3.05, 7.3], [-14.637, 3.052, 7.317], [-6.24, 3.053, 7.32], [-2.092, 3.032, 7.339], [-12.533, 5.807, 9.312], [-8.304, 5.807, 9.312], [-4.191, 5.784, 9.404], [-0.018, 5.827, 9.399], [-10.425, 1.438, 9.361], [-14.622, 1.471, 9.414], [-6.241, 1.478, 9.42], [-2.109, 1.497, 9.487], [-12.531, 4.385, 11.328], [-8.278, 4.388, 11.327], [-10.381, 3.125, 11.354], [-14.663, 3.093, 11.474], [-4.265, 4.42, 11.508], [-16.697, 4.508, 11.522], [-2.104, 3.16, 11.559], [-6.289, 2.915, 11.619], [-12.401, 5.877, 13.236], [-10.292, 1.535, 13.387], [-8.499, 5.522, 13.49], [-14.441, 1.637, 13.643], [-4.312, 5.648, 13.678], [-2.463, 1.609, 13.706], [-16.115, 5.428, 13.808], [-6.472, 1.377, 13.848], [-4.537, 2.005, 15.464], [-9.133, 4.109, 15.529], [-3.639, 4.228, 15.577], [-14.885, 4.126, 15.59], [-0.865, 0.344, 15.686], [-11.987, 0.272, 15.65], [-13.185, 2.511, 15.767], [-15.817, 1.893, 15.814], [-10.264, 1.918, 15.826], [-7.405, 2.589, 15.833], [-1.954, 2.587, 15.884], [-5.689, 3.313, 17.134], [-8.506, 1.033, 17.09], [-11.438, 3.316, 17.155], [-1.998, 4.849, 17.213], [-10.314, 5.465, 17.192], [-0.204, 3.305, 17.264], [-13.214, 4.797, 17.25], [-3.13, 1.177, 17.249], [-14.161, 1.111, 17.29], [-7.589, 4.73, 17.302], [-15.918, 5.523, 17.392], [-4.72, 5.467, 17.397], [-10.267, 1.858, 18.696], [-1.945, 2.542, 18.835], [-7.498, 2.49, 18.776], [-15.85, 1.864, 18.934], [-13.054, 2.526, 18.878], [-4.776, 1.868, 18.883], [-6.487, 0.262, 18.793], [-11.986, 0.24, 18.846], [-0.931, 0.286, 18.906], [-9.249, 4.09, 18.828], [-14.798, 4.103, 18.925], [-3.67, 4.105, 18.924], [-8.633, 1.208, 20.441], [-14.125, 1.157, 20.507], [-3.065, 1.186, 20.497], [-11.335, 3.161, 20.47], [-0.273, 3.236, 20.496], [-5.896, 3.207, 20.485], [-7.587, 4.82, 20.44], [-13.053, 4.8, 20.514], [-1.994, 4.808, 20.548], [-10.293, 5.468, 20.486], [-15.895, 5.505, 20.492], [-4.808, 5.496, 20.496], [-10.263, 1.867, 22.187], [-15.854, 1.856, 22.072], [-4.794, 1.846, 22.109], [-13.041, 2.543, 22.13], [-1.953, 2.552, 22.131], [-7.556, 2.516, 22.143], [-11.954, 0.254, 22.142], [-0.872, 0.281, 22.128], [-6.514, 0.209, 22.156], [-9.216, 4.16, 22.186], [-14.783, 4.139, 22.127], [-3.721, 4.109, 22.118]]}}], "notes_on_the_results": {"notes": ["at electron barriers under 0.19 eV the Fermi level is inside r²SCAN's own conduction band, whose electrons may hold the barrier up", "the search could add or remove atoms at the chemical potentials given, as if from a reservoir, and the interface energy includes what that gained; had the two crystals been their only source, with pure elements left over or the alloy's proportions shifted, the same cells would give 1.05 J/m², or less if those elements reacted in turn"]}, "run_times": ["structure search with the learned potential PET-MAD, 4 runs (136 to 237 atoms): 759 to 1,213 s each on 16 vCPUs (AMD EPYC).", "r²SCAN relaxation in our DFT code, 2 runs (198 to 237 atoms): 218 to 344 s each on 60 vCPUs (Intel Xeon).", "r²SCAN single point in our DFT code (237 atoms): 1,352 s on 60 vCPUs (Intel Xeon).", "r²SCAN relaxation in our DFT code, 2 runs (136 to 170 atoms): 137 to 229 s each on 16 vCPUs (AMD EPYC).", "r²SCAN single point in our DFT code (136 atoms): 296 s on 16 vCPUs (Intel Xeon).", "r²SCAN single point in our DFT code, 2 runs (170 to 198 atoms): 293 to 355 s each on 60 vCPUs (Intel Xeon)."]}